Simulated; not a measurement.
{"formula": "CdAlSbS", "space_group": "R3m", "property": "point defect", "of": {"defect": "N on S's site"}, "method": {"name": "HSE06 supercell at one k-point, with the atoms held where r²SCAN+rVV10 left them after a search in PBEsol, and corrected for its size", "program": "VASP 6.6.1, with our DFT code for the band gap and the permittivities, and pydefect 0.10.1 for the correction"}, "notes": ["Charges from +1 to −1 were calculated, in a supercell of 48 atoms whose images lie 11.2 Å apart. There, at one mean-value k-point, away from Γ, VASP relaxed ten defect structures with PBEsol, and then, with r²SCAN+rVV10, the best at each charge that the defect held. A relaxation stops, often at its first step in the second functional, once it is predicted to gain under 4 meV more in the first or 8 meV in the second, and that gain is counted. One that runs out of steps may have up to 50 meV left. The size correction (after Kumagai and Oba) uses a static permittivity of 10.4 to 10.7 by axis.", "Only the nearest neighbours are listed, so longer bonds may be left out.", "A shallow level's depth isn't the hybrid's own, since the model takes its mass and permittivity from the study in r²SCAN.", "The remaining notes are on the crystal's structure and ground state.", "Without spin–orbit coupling, a narrow gap in r²SCAN+rVV10 of a compound of Sb, Te, Hg or Tl can be too wide as well as too narrow.", "With spin–orbit coupling a gap in r²SCAN+rVV10 is usually too narrow, so it needn't be nearer the real one than the gap without."], "caution": "Some of these results are doubtful; see the notes after them.", "structure": {"cell": {"a": 4.267, "c": 20.548}, "sites": [["Cd", "3a", 0, 0, 0], ["Al", "3a", 0, 0, 0.4883], ["Sb", "3a", 0, 0, 0.8657], ["S", "3a", 0, 0, 0.3769]], "relaxed_in": "r²SCAN+rVV10", "starting_structure": "a calculated one, made by putting other elements into a structure from the Materials Project or the Crystallography Open Database and relaxing it with the learned potential PET-OMat"}, "values": {"host_band_gap_eV": 1.05, "stable_charges": [0, -1], "transition_levels": [{"charges": "0/-1", "above_valence_band_eV": 0.05, "below_conduction_band_eV": 0.99, "kind": "shallow acceptor"}]}, "ground_state": {"method": "r²SCAN+rVV10", "program": "our DFT code", "energy_above_hull_meV_per_atom": 36, "magnetic_order": "none"}, "notes_on_the_results": {"notes": ["VASP then ran HSE06 on two of the defect's structures and on the perfect cell, with the atoms held. Those are the states that were stable in r²SCAN or might become so, and the hybrid hasn't tested any other charge. The valence-band top is the perfect cell's highest level, moved by r²SCAN's step from its k-point to the true top, and the gap of 1.0 eV is HSE06's by our DFT code. These values leave out spin–orbit coupling, which narrows the ground state's gap by 0.20 eV.", "As the Fermi level rises through the gap, the defect's charge goes from 0 to −1. (0/−1) is shallow: no deeper state of its hole was found, and a hydrogen-like model with a calculated band mass of 0.43 free-electron masses binds it by roughly 0.052 eV. No positive state was found to be stable in the gap.", "Counting from the valence-band top, the study from r²SCAN+rVV10's energies, in the same gap, has (0/−1) shallow, about 0.052 eV from the valence-band top by a hydrogen-like model.", "At a charge of −1, it has 1 Al at 1.83 Å and 3 Cd at 2.23 Å, where S had 1 Al at 2.29 Å and 3 Cd at 2.62 Å.", "In HSE06 some of the charge is in a band at a charge of 0, so that state is left out.", "These further numbers aren't settled. A state at a charge of 0 isn't counted, since some of the charge is in a band. If it is counted, then by HSE06's own states, at 0 and −1, (0/−1) lies 0.01 eV above the valence-band top. The energy of so spread a hole depends on the cell. At its one k-point, the perfect crystal's highest filled level lies 0.32 eV below the valence-band top, and the hole gains up to 0.10 eV by exchange with itself."], "on_the_method": {"known_error": "Only two deep acceptors' levels were checked, which were 0.06 and 0.13 eV deeper than measured."}}, "run_times": {"this_property": ["Our DFT code, r²SCAN single point, 2 runs (4 atoms): 5 s (108 k-points) and 8 s (392 k-points) on 4 vCPUs.", "Our DFT code, r²SCAN single point with band energies, 4 runs (4 atoms, 242 k-points): from 4 s (bands at 12 k-points) to 12 s (bands at 150 k-points) on 4 vCPUs, summing to 28 s.", "Our DFT code, HSE06 single point with band energies (4 atoms, 196 k-points, bands at 1 k-point): 20 s on 16 vCPUs (AMD EPYC 9R45).", "Our DFT code, r²SCAN single point with band energies (4 atoms, 196 k-points, bands at 4 k-points): 3 s on 4 vCPUs (Intel Xeon 6975P-C).", "Our DFT code, r²SCAN DFPT Γ-point phonons, permittivity and Born charges with their ground state (4 atoms, 392 k-points, further k-points of its own for the field's response): 3.9 min on 4 vCPUs (Intel Xeon Platinum 8259CL).", "pydefect, finite-size charge corrections, 10 runs: 2 to 4 s each on 4 vCPUs (AMD EPYC), summing to 27 s.", "Its runs, timed or not, include those on the perfect crystal, and the semilocal search for the defect's structures."]}}